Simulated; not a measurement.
{"formula": "PdC10N2H8Br2Cl2", "space_group": "P-1", "property": "electric field gradients and quadrupole couplings", "method": {"name": "r²SCAN+rVV10", "program": "dft", "known_error": "In our tests on 74 crystals, 83 quadrupole couplings of various elements lay typically 10% from the measured ones, and within 25% four times in five, though small ones can be far off."}, "notes": ["The gradients are for atoms at rest. Vzz is the tensor's principal value of largest size. A coupling is the size of eQVzz/h, for the isotope's tabulated quadrupole moment Q (Stone, IAEA, INDC(NDS)-0833, 2021). A site's number counts its element's sites in the structure's order.", "Our tests had no ²H, and no ¹⁴N in a molecule. Where water or a CH₃, NH₃ or NH₄ group turns, a measured coupling is an average, and can be far smaller.", "The remaining notes are on the crystal's structure and ground state.", "In a crystal of molecules, the gap in r²SCAN+rVV10 was typically 35 to 45% narrower than by G₀W₀ in our tests."], "caution": "Some of these results are doubtful; see the notes after them.", "structure": {"cell": {"a": 5.351, "b": 7, "c": 9.444, "alpha": 74.94, "beta": 86.04, "gamma": 84.49}, "sites": [["N", "2i", 0.264, 0.9043, 0.8654], ["H", "2i", 0.0772, 0.6556, 0.872], ["H", "2i", 0.2085, 0.9549, 0.3303], ["H", "2i", 0.3665, 0.5435, 0.6892], ["H", "2i", 0.4784, 0.1414, 0.8481], ["Pd", "1a", 0, 0, 0], ["C", "2i", 0.2356, 0.7388, 0.8232], ["C", "2i", 0.3636, 0.0455, 0.2889], ["C", "2i", 0.3993, 0.6759, 0.7216], ["C", "2i", 0.4004, 0.2115, 0.3365], ["C", "2i", 0.4622, 0.0087, 0.8119], ["Br", "2i", 0.1852, 0.2803, 0.4852], ["Cl", "2i", 0.0497, 0.6956, 0.1693]], "relaxed_in": "r²SCAN+rVV10", "starting_structure": "a measured one from the Crystallography Open Database"}, "values": {"sites": {"N": {"Vzz_1e21_V_per_m2": -3.88, "asymmetry": 0.14, "isotope": "14N", "quadrupole_coupling_size_MHz": 1.92, "highest_NQR_line_MHz": 1.5}, "H1": {"Vzz_1e21_V_per_m2": 2.77, "asymmetry": 0.07, "isotope": "2H", "quadrupole_coupling_size_MHz": 0.192, "highest_NQR_line_MHz": 0.147}, "H2": {"Vzz_1e21_V_per_m2": 2.84, "asymmetry": 0.05, "isotope": "2H", "quadrupole_coupling_size_MHz": 0.196, "highest_NQR_line_MHz": 0.15}, "H3": {"Vzz_1e21_V_per_m2": 2.85, "asymmetry": 0.06, "isotope": "2H", "quadrupole_coupling_size_MHz": 0.197, "highest_NQR_line_MHz": 0.15}, "H4": {"Vzz_1e21_V_per_m2": 2.79, "asymmetry": 0.07, "isotope": "2H", "quadrupole_coupling_size_MHz": 0.193, "highest_NQR_line_MHz": 0.148}, "Pd": {"Vzz_1e21_V_per_m2": null}, "C1": {"Vzz_1e21_V_per_m2": -3.01, "asymmetry": 0.95}, "C2": {"Vzz_1e21_V_per_m2": 2.63, "asymmetry": 0.25}, "C3": {"Vzz_1e21_V_per_m2": 2.72, "asymmetry": 0.25}, "C4": {"Vzz_1e21_V_per_m2": -3.69, "asymmetry": 0.06}, "C5": {"Vzz_1e21_V_per_m2": 2.92, "asymmetry": 0.99}, "Br": {"Vzz_1e21_V_per_m2": 76.0, "asymmetry": 0.1, "isotope": "79Br", "quadrupole_coupling_size_MHz": 567, "highest_NQR_line_MHz": 284}, "Cl": {"Vzz_1e21_V_per_m2": 18.3, "asymmetry": 0.13, "Vzz_axis": "towards a neighbouring Pd", "isotope": "35Cl", "quadrupole_coupling_size_MHz": 36.2, "highest_NQR_line_MHz": 18.2}}}, "ground_state": {"method": "r²SCAN+rVV10", "program": "dft", "energy_above_hull_meV_per_atom": 292, "magnetic_order": "none"}, "notes_on_the_results": {"notes": ["In 10²¹ V/m², Vzz comes out as −10.1 (asymmetry 0.08) at Pd. That isn't given as a value, since it's what is left of large parts that cancel, on which our codes have disagreed.", "By Löwdin's projections, Cl's p orbital along the axis of Vzz holds 1.65 electrons, and the two across it 1.96 each on average. These counts move charge from anions to cations, so they compare only between sites with like neighbours, and to about 0.03 electron. In our tests such counts followed large changes of a gradient, but not always those of about 10%.", "Where the asymmetry is near 1, Vzz's sign and axis say little."]}, "run_times": {"this_property": ["r²SCAN+rVV10 single point with electric field gradients (25 atoms, 140 k-points): 14 s on 16 vCPUs (AMD EPYC).", "r²SCAN+rVV10 single point (25 atoms, 140 k-points): 21 s on 16 vCPUs (AMD EPYC).", "Together these used 9.3 vCPU-minutes."]}}